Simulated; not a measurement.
{"formula": "Sn3TeS8", "space_group": "R-3m", "property": "Bader charges", "method": {"name": "r²SCAN+rVV10, with Bader's analysis of the density", "program": "our DFT code", "known_error": "In our tests on over 100 crystals, our DFT code's and VASP's mean charges of an element differed by 0.01 e in the median, and by about 0.3 e at most, in perchlorates, where our DFT code's match a calculation with all the electrons."}, "notes": ["Sites are numbered by element in the order of the structure's list, and are given only where an element's atoms differ by 0.05 e or more.", "A Bader charge is not an oxidation state: in a salt it's usually smaller, and in an alloy it also counts how the atoms share the space.", "Our own script averages the atoms' charges, and gives any maximum of the density on a bond between two like atoms of a non-metal or metalloid to those atoms.", "The values leave out spin–orbit coupling.", "The remaining notes are on the crystal's structure and ground state.", "Without spin–orbit coupling, a narrow gap in r²SCAN+rVV10 of a compound of Sb, Te, Hg or Tl can be too wide as well as too narrow."], "structure": {"cell": {"a": 7.395, "c": 18.018}, "sites": [["Sn", "9d", 0.5, 0, 0.5], ["Te", "3b", 0, 0, 0.5], ["S", "6c", 0, 0, 0.2472], ["S", "18h", 0.1612, 0.8388, 0.0838]], "relaxed_in": "r²SCAN+rVV10", "starting_structure": "a calculated one from the Alexandria database"}, "values": {"mean_charges_e": {"Sn": 1.68, "Te": 1.27, "S": -0.79}, "charges_of_unlike_sites_e": {"S1": -0.85, "S2": -0.77}, "mean_basin_volumes_Å3": {"Sn": 14.5, "Te": 19.1, "S": 27.7}}, "ground_state": {"method": "r²SCAN+rVV10", "program": "our DFT code", "energy_above_hull_meV_per_atom": 34, "magnetic_order": "none"}, "notes_on_the_results": {"notes": ["The remaining notes are on the crystal's structure and ground state.", "The crystal's relaxation began in space group C2/m with 12 atoms in the primitive cell, and ended within 0.03 Å of the higher symmetry of space group R-3m."]}, "run_times": {"this_property": ["Our DFT code, r²SCAN+rVV10 single point with Bader charges (12 atoms, 5×5×5 k-mesh): 11 s on 16 vCPUs (AMD EPYC)."]}}